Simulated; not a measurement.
{"formula": "PdGe", "space_group": "Pnma", "property": "relaxed structure and ground state", "method": {"name": "MS2", "program": "VASP 6.6.1", "in_general": "The crystal is relaxed with density functional theory in VASP, a plane-wave PAW code, using MS2, a meta-GGA functional, with spin. DFT starts from a learned potential's guess (PET-MAD or PET-OMat) where that lies near the starting structure, and from the starting structure too where the guess goes far. A few collinear magnetic orders are tried wherever a moment survives, and the relaxation keeps the starting symmetry unless such an order lowers it. All this is at 0 K, for perfectly ordered crystals, without zero-point energy, spin–orbit coupling, a Hubbard U or long-range dispersion forces. VASP gives the energies, forces and stresses, and our own optimiser moves the atoms and the cell, with the stress corrected for the finite cutoff. In our tests, runs on one structure settled in states up to 0.17 eV per atom apart, and volumes were up to 8% too small."}, "structure": {"cell": {"a": 5.743, "b": 3.535, "c": 6.205}, "sites": [["Pd", "4c", 0.0049, 0.25, 0.1893], ["Ge", "4c", 0.1842, 0.25, 0.5791]], "relaxed_in": "MS2", "starting_structure": "a measured one from the Crystallography Open Database", "before_relaxation": {"space_group": "Pnma", "cell": {"a": 5.782, "b": 3.481, "c": 6.259}, "sites": [["Pd", "4c", 0.005, 0.25, 0.188], ["Ge", "4c", 0.19, 0.25, 0.575]]}}, "values": {"volume_Å3_per_atom": 15.75, "density_g_per_cm3": 9.44, "formation_energy_eV_per_atom": -0.512, "band_gap_eV": 0.0, "magnetic_order": "none"}, "measured": ["Measured at an unlisted temperature: a = 5.782 Å, b = 3.481 Å and c = 6.259 Å (Zeitschrift für Metallkunde 41, 358, 1950; COD 1541126). The relaxed volume is the same. In the measured cell, the relaxed fractional coordinates put every atom within 0.05 Å of its measured place."], "notes_on_the_results": {"notes": ["Relaxed PdGe: space group Pnma, 8 atoms in the primitive cell, 15.75 Å³ per atom, 9.44 g/cm³", "Neighbours: Pd has 6 Ge at 2.48 to 2.63 Å and 4 Pd (2 at 2.94 and 2 at 2.97 Å). Ge has 6 Pd at 2.48 to 2.63 Å and 2 Ge at 2.93 Å.", "Formation energy: −0.512 eV per atom, from fcc Pd (space group Fm-3m, ferromagnetic in MS2, unlike the real metal) and Ge (space group Fd-3m).", "Magnetism: no moments. No lower state came from starting with parallel spins.", "Band gap (MS2): none, so it is a metal. Its electrons could fill whole bands, but these overlap the next by at least 1.93 eV. The density of states at the Fermi level, averaged over about 0.1 eV, is 0.26 per eV per atom."]}, "run_times": {"this_calculation": ["VASP, MS2 single point, 3 runs (8 atoms, light settings): from 2.9 min (180 k-points) to 9.4 min (180 k-points, spin-polarised) on 4 vCPUs, summing to 15 min.", "VASP, MS2 single point (8 atoms, 360 k-points): 2.5 min on 16 vCPUs (AMD EPYC).", "The learned potential PET-OMat, finite-difference Hessian to precondition DFT's relaxation, 2 runs (8 atoms): 7 to 12 s each on 4 vCPUs.", "VASP, MS2 relaxation, 2 runs (8 atoms): 6.0 min (160 k-points, 5 steps) and 11 min (360 k-points, 4 steps) on 16 vCPUs (AMD EPYC).", "VASP, MS2 single point with band energies (8 atoms, 360 k-points, bands at 176 k-points): 9.6 min on 16 vCPUs (AMD EPYC).", "Together these used 8.8 vCPU-hours."]}}